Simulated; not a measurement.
{"formula": "TbB2", "space_group": "P6/mmm", "property": "relaxed structure and ground state", "method": {"name": "PBE", "program": "VASP 6.6.1", "in_general": "The crystal is relaxed with density functional theory in VASP, a plane-wave PAW code, using PBE, a GGA functional, with spin. DFT starts from a learned potential's guess (PET-MAD or PET-OMat) where that lies near the starting structure, and from the starting structure too where the guess goes far. A few collinear magnetic orders are tried wherever a moment survives, and the relaxation keeps the starting symmetry unless such an order lowers it. All this is at 0 K, for perfectly ordered crystals, without zero-point energy, spin–orbit coupling, a Hubbard U or long-range dispersion forces. VASP gives the energies, forces and stresses, and our own optimiser moves the atoms and the cell, with the stress corrected for the finite cutoff.", "caveats": ["Holding 4f in the core can leave false steps in formation energy against La and Lu, which keep it in the valence. We haven't measured them in PBE. A frozen 4f shell overstates the lanthanides' contraction. In our r²SCAN tests against measured cells, insulators' volumes were typically 2% too large with Pr or Nd and 1 to 2% too small with Dy to Tm, against 0.5% too large with Y, La or Lu.", "Our PAW files hold the 4f electrons of Tb in the core, as those of a trivalent ion, so its 4f moments and levels are left out unless a method treats that shell by name."]}, "notes": ["Tb is calculated as trivalent, with its 4f electrons held in the core, so their moment and levels are left out.", "Holding 4f in the core can leave false steps in formation energy against La and Lu, which keep it in the valence. We haven't measured them in PBE. A frozen 4f shell overstates the lanthanides' contraction. In our r²SCAN tests against measured cells, insulators' volumes were typically 2% too large with Pr or Nd and 1 to 2% too small with Dy to Tm, against 0.5% too large with Y, La or Lu."], "structure": {"cell": {"a": 3.301, "c": 3.905}, "sites": [["Tb", "1a", 0, 0, 0], ["B", "2d", "1/3", "2/3", 0.5]], "relaxed_in": "PBE", "starting_structure": "a measured one from the Crystallography Open Database", "before_relaxation": {"space_group": "P6/mmm", "cell": {"a": 3.296, "c": 3.889}, "sites": [["Tb", "1a", 0, 0, 0], ["B", "2d", "1/3", "2/3", 0.5]]}}, "values": {"volume_Å3_per_atom": 12.29, "density_g_per_cm3": 8.13, "formation_energy_eV_per_atom": -0.532, "band_gap_eV": 0.0, "magnetic_order_without_4f_moments": "none"}, "measured": ["Measured at an unlisted temperature: a = 3.296 Å and c = 3.889 Å (High Temperatures-High Pressures 22, 453, 1990; COD 1510844). The relaxed volume is 0.7% larger."], "notes_on_the_results": {"notes": ["Relaxed TbB₂: space group P6/mmm, 3 atoms in the primitive cell, 12.29 Å³ per atom, 8.13 g/cm³", "Neighbours: Tb has 12 B at 2.73 Å and 6 Tb at 3.30 Å. B has 3 B at 1.91 Å and 6 Tb at 2.73 Å.", "Formation energy: −0.532 eV per atom, from hcp Tb (space group P6_3/mmc) and α-rhombohedral B (space group R-3m).", "Magnetism: no moments. No lower state came from starting with parallel spins. Tb's 4f moment is left out, since its 4f electrons are held in the core.", "Band gap (PBE): none, so it is a metal. The density of states at the Fermi level, averaged over about 0.1 eV, is 0.36 per eV per atom."]}, "run_times": {"this_calculation": ["VASP, PBE single point, 3 runs (3 atoms, light settings): from 5 s (800 k-points) to 9 s (800 k-points, spin-polarised) on 16 vCPUs (AMD EPYC), summing to 22 s.", "The learned potential PET-OMat, finite-difference Hessian to precondition DFT's relaxation, 2 runs (3 atoms): 10 to 12 s each on 4 vCPUs (AMD EPYC).", "VASP, PBE relaxation, 2 runs (3 atoms, 2 steps): 8 s (648 k-points) and 19 s (3,584 k-points) on 16 vCPUs.", "VASP, PBE single point with band energies (3 atoms, 1,440 k-points, bands at 248 k-points): 10 s on 16 vCPUs (AMD EPYC).", "Together these used 17 vCPU-minutes."]}}